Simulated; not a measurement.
{"formula": "CsLiInBr3", "space_group": "P2_1/m", "property": "effective masses", "method": {"name": "r²SCAN+rVV10 without spin–orbit coupling or phonons, as the bare bands' conductivity masses, averaged over each edge's carriers at 300 K", "program": "The DFT code and BoltzTraP2 26.3.1", "known_error": "We have no test on bands as narrow as its holes', whose masses depend strongly on the functional, and whose real carriers often hop as small polarons, while in our tests the electrons' masses of 12 semiconductors were 8% off HSE06's."}, "notes": ["A carrier's mass is the harmonic mean over directions.", "The distance to the next band is the least at one k-point, among the states within 0.1 eV of the edge.", "Spin–orbit coupling on its heavy atoms can change the masses markedly.", "Coordinates of k are in the reciprocal axes of the conventional cell.", "The remaining notes are on the crystal's structure and ground state.", "The gap of a halide in r²SCAN+rVV10 is typically 25 to 35% too narrow, by our tests."], "values": {"electron_mass_mₑ": 1.1, "electron_masses_by_direction_mₑ": {"at 3° from a": 0.75, "along b": 0.99, "at 3° from the normal to the ab plane": 2.4}, "electron_density_of_states_mass_mₑ": 1.1, "effective_density_of_conduction_states_at_300_K_per_cm3": 2.9e+19, "conduction_bottom_at": "zone-boundary point k = (0.5, 0, −0.5)", "distance_to_the_next_conduction_band_eV": 0.58, "hole_mass_mₑ": 8.9, "hole_masses_by_direction_mₑ": {"along b": 5.0, "at 5° from [101]": 8.5, "at 5° from [10−1]": 48}, "hole_density_of_states_mass_mₑ": 8.9, "effective_density_of_valence_states_at_300_K_per_cm3": 6.6e+20, "valence_top_at": "near k = (0, 0.17, 0)", "distance_to_the_next_valence_band_eV": 0.31}, "structure": {"cell": {"a": 10.134, "b": 4.439, "c": 10.238, "beta": 96.77}, "sites": [["Cs", "2e", 0.1937, 0.25, 0.1484], ["Li", "2e", 0.5931, 0.25, 0.0961], ["In", "2e", 0.1814, 0.25, 0.6222], ["Br", "2e", 0.5156, 0.25, 0.8475], ["Br", "2e", 0.8389, 0.25, 0.1349], ["Br", "2e", 0.8898, 0.25, 0.6054]], "relaxed_in": "r²SCAN+rVV10", "starting_structure": "a calculated one from the Alexandria database"}, "ground_state": {"method": "r²SCAN+rVV10", "program": "dft", "energy_above_hull_meV_per_atom": 69, "magnetic_order": "none"}, "run_times": {"this_property": ["r²SCAN+rVV10 single point with band energies, 5 runs (12 atoms, 24 k-points): from 11 s (bands at 35 k-points) to 35 s (bands at 320 k-points) on 16 vCPUs (Intel Xeon), summing to 2.0 min.", "r²SCAN+rVV10 single point with band energies (12 atoms, 24 k-points, bands at 1 k-point): 17 s on 4 vCPUs (Intel Xeon).", "BoltzTraP2, band interpolation and Boltzmann transport (12 atoms, 4 bands, 504 irreducible k-points): 3 s on 4 vCPUs (Intel Xeon).", "Together these used 34 vCPU-minutes."]}}